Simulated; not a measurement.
{"formula": "BN", "space_group": "P6_3/mmc", "property": "point defect", "of": {"defect": "interstitial F"}, "method": {"name": "r²SCAN+rVV10 supercell at one k-point, searched from several starting structures in PBEsol, corrected for its size, and set against HSE06's band edges, with the energies of the states that are stable or nearly so from a larger supercell of 200 atoms", "program": "VASP 6.6.1, with our DFT code for the band edges and the permittivity, and pydefect 0.10.1 for the correction", "known_error": "This sort of defect wasn't checked systematically, but donors' levels deeper than 0.1 eV were 0.4 eV from measured ones on average, and anion vacancies' 0.6 eV, and localised holes were up to 0.8 eV too deep; formation energies were 0.5 eV off for Schottky and Frenkel pairs, nearly all in halides, and a like calculation of neutral oxygen vacancies was 0.8 eV off; those tests had no larger supercell."}, "notes": ["Charges from +3 to −1 were calculated, in a supercell of 96 atoms whose images lie 9.9 Å apart. There, at one mean-value k-point, away from Γ, VASP relaxed 15 defect structures with PBEsol, and then, with r²SCAN+rVV10, the best at each charge that the defect held. A relaxation stops, often at its first step in the second functional, once it is predicted to gain under 4 meV more in the first or 8 meV in the second, and that gain is counted. One that runs out of steps may have up to 50 meV left. The size correction (after Kumagai and Oba) uses a static permittivity of 3.2 to 6.3 by axis.", "Only its likeliest places were calculated, so a lower one may have been missed. Only the nearest neighbours are listed, so longer bonds may be left out. HSE06 often makes so wide a gap too narrow, by a few tenths of an eV or, in the widest, by over 2 eV, so levels may lie further from one edge or both than is given, and one just inside the true gap may be missed. The edges' error also passes into the formation energies of charged states, and of those with a shallow or localised carrier.", "The remaining notes are on the crystal's structure and ground state.", "The gap in r²SCAN+rVV10 is typically 20 to 30% too narrow, by our tests."], "caution": "Some of these results are doubtful; see the notes after them.", "values": {"host_band_gap_eV": 5.52, "stable_charges": [0, -1], "further_charges_may_be_stable": true, "transition_levels": [{"charges": "0/-1", "above_valence_band_eV": 1.44, "below_conduction_band_eV": 4.08, "kind": "hole localised at the defect"}], "formation_energy_with_fermi_level_at_valence_band_top_eV": {"0": 3.09, "-1": 4.52}, "formation_energy_with_fermi_level_in_mid_gap_eV": 1.76, "growth_for_these_energies": {"favours_the_defect": "most", "chemical_potentials_from_elements_at_0_K_eV": {"F": -3.42}, "in_equilibrium_with": ["N₂ gas at 1000 K and 1 bar", "solid BF₃ from the Materials Project"]}, "unpaired_electrons": {"0": 1, "-1": 0}, "capture_of_a_carrier": {"charge_before": 0, "captures": "electron", "zero_phonon_line_eV": 4.08, "relaxation_energy_eV": 0.94, "mean_phonon_energy_meV": 107, "huang_rhys_factor": null, "classical_barrier_to_nonradiative_capture_eV": 2.64, "emission_peak_if_radiative_eV": 3.14, "emission_width_at_300_K_eV": 0.76}}, "structure": {"cell": {"a": 2.501, "c": 6.526}, "sites": [["B", "2c", "1/3", "2/3", 0.25], ["N", "2d", "1/3", "2/3", 0.75]], "relaxed_in": "r²SCAN+rVV10", "starting_structure": "a measured one from the Crystallography Open Database"}, "ground_state": {"method": "r²SCAN+rVV10", "program": "our DFT code", "energy_above_hull_meV_per_atom": 0, "magnetic_order": "none"}, "notes_on_the_results": {"notes": ["Aligned by the mean electrostatic potential, HSE06's valence-band top lies 0.54 eV below r²SCAN+rVV10's, and its conduction-band bottom 0.23 eV above r²SCAN+rVV10's, whose gap is 4.76 eV with the supercell's settings. Unless it is said below, a deep level stays put while those edges move, so its depth changes by that edge's shift.", "With r²SCAN+rVV10, VASP also relaxed the states that are stable or nearly so in a larger supercell, of 200 atoms whose images lie 12.5 Å apart, and corrected them likewise. That changed their energies by −0.04 eV at 0 with the hole trapped and −0.02 eV at −1. The results include those changes, while the structures, the relaxation that follows a capture and any other state's energy are the first cell's. Counting from the valence-band top, the first cell alone gave (0/−1) at 1.42 eV.", "At the level (0/−1) the hole is localised on and around one N (one with 3 B neighbours). Its energy is taken from the orbital that it empties, in the distorted cell with that orbital filled, since r²SCAN would spread it out, and moves with the valence-band top from r²SCAN to HSE06. It isn't known whether the defect can turn positive, since no starting structure put a second hole into the first one's distortion.", "At a charge of −1, it has 1 B at 1.46 Å. At a charge of 0 the defect has the localised hole. 41% of its orbital is on one N, with 32% on one F nearby. The N's 3 bonds to B, of 1.42 to 1.52 Å, lengthen by between 0.01 and 0.05 Å.", "From its element at 0 K, whatever else that would form, it costs 3.42 eV less.", "At a charge of 0 the defect can capture an electron from the conduction-band bottom, which frees 4.08 eV. The atoms then move, by 2.8 amu^½ Å in mass-weighted distance, and give 0.94 eV to phonons, so the emission peaks at 3.14 eV. Of that relaxation, 0.13 eV is the correction for the cell's size, mostly for the ions' polarisation beyond it. The motion and its forces are only those within the cell. By the forces that set off that motion, the phonons' mean energy is 107 meV, and so the Huang–Rhys factor is 8.8. That makes the band 0.74 eV wide at half its height in the cold, and 0.76 eV at 300 K. The two states' parabolas cross 2.6 eV up, which is the classical barrier to capture without light. Any error in HSE06's gap passes into these energies. Stiff modes rule the phonons' mean energy, and far softer ones the atoms' motion, so that Huang–Rhys factor can't be trusted. In our tests in GaN, this method's emission peaks were 0.15 to 0.9 eV too low.", "F₂ and N₂ are taken as no richer than at 1000 K and 1 bar, and all else is at 0 K. With the Fermi level less than 1.00 eV below the conduction-band bottom its energy is below zero, so it would form until it had pushed the Fermi level back.", "The functionals r²SCAN+rVV10, HSE06 and DD-RSH-CAM agree that this defect can turn negative (an acceptor level), and that it is stable at a charge of 0 and −1. A level counts here however deep it is, and needn't dope the crystal. Further charges may be stable in each. The one level that can be compared is (0/−1): r²SCAN+rVV10, HSE06 and DD-RSH-CAM put it 26%, 16% and 23% of the way up their gaps, and differ by 10% of the gap. These results aren't independent: each hybrid starts from r²SCAN+rVV10's structures and spins and tries no other charge, and r²SCAN+rVV10 takes HSE06's band edges.", "Across a series of dopants between the atoms in this crystal, r²SCAN+rVV10, HSE06 and DD-RSH-CAM agree on the trend of the levels that all three give as values. Among 7 dopants, 41 pairs of those levels have the same charges and lie at least 5% of the gap apart in some functional, and all three put 41 of these pairs in the same order. That leaves out any level that one of them doesn't settle, on which they may agree less. On whether a dopant can turn positive, negative, both or neither anywhere in the gap, they agree for 7 of the 7 whose stable charges all three give."]}, "run_times": {"this_property": ["Our DFT code, r²SCAN single point, 2 runs (4 atoms): 3 s (324 k-points) and 7 s (1,350 k-points) on 4 vCPUs.", "Our DFT code, r²SCAN single point with band energies, 4 runs (4 atoms): from 2 s (720 k-points, bands at 4 k-points) to 4 s (324 k-points, bands at 140 k-points) on 4 vCPUs, summing to 12 s.", "Our DFT code, HSE06 single point with band energies (4 atoms, 192 k-points, bands at 6 k-points): 12 s on 16 vCPUs (AMD EPYC).", "Our DFT code, r²SCAN DFPT Γ-point phonons, permittivity and Born charges with their ground state (4 atoms, 324 k-points, further k-points of its own for the field's response): 8 s on 4 vCPUs (Intel Xeon 6975P-C).", "pydefect, finite-size charge corrections, 23 runs: 2 to 5 s each on 4 vCPUs (AMD EPYC), summing to 58 s.", "Its runs, timed or not, include those on the perfect crystal, and any on an element, but not those behind its hull of competing phases."]}}